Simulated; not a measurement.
{"formula": "CuSO4·H2O", "space_group": "P-1", "property": "electric field gradients and quadrupole couplings", "method": {"name": "r²SCAN+U+rVV10 (U = 3 eV on Cu)", "program": "dft", "known_error": "In our tests on 74 crystals, none a known magnet or with a U, 83 quadrupole couplings lay typically 10% from the measured ones, but small ones can be far off, and in four salts with nearly degenerate d orbitals Fe's Mössbauer splittings were mostly 1.6 to 3 times too large."}, "notes": ["The gradients are for atoms at rest. Vzz is the tensor's principal value of largest size. A coupling is the size of eQVzz/h, for the isotope's tabulated quadrupole moment Q (Stone, IAEA, INDC(NDS)-0833, 2021). A site's number counts its element's sites in the structure's order.", "The gradients are those of the magnetic state, whose order, uneven filling of the orbitals or slight distortion can give a site a gradient or an asymmetry that the structure's symmetry forbids. Where it makes a site's atoms differ, the largest is given. An NQR line leaves out the hyperfine field of that order, which would split it.", "Our tests had no ²H. Where water or a CH₃, NH₃ or NH₄ group turns, a measured coupling is an average, and can be far smaller.", "The remaining notes are on the crystal's structure and ground state.", "In our tests on ten oxides and oxychlorides of divalent Cu, the gap in r²SCAN with a U missed measured ones by 0.4 eV on average, and was from 1.0 too narrow to 0.4 too wide.", "r²SCAN+U+rVV10 can choose the wrong magnetic order, or give one to a crystal that really has none."], "caution": "Some of these results are doubtful; see the notes after them.", "values": {"sites": {"Cu1": {"Vzz_1e21_V_per_m2": -19.9, "asymmetry": 0.13, "Vzz_axis": "at 89° to its shortest bond (to O)", "isotope": "63Cu", "quadrupole_coupling_size_MHz": 106, "highest_NQR_line_MHz": 53.1}, "Cu2": {"Vzz_1e21_V_per_m2": -20.0, "asymmetry": 0.06, "Vzz_axis": "at 85° to its shortest bond (to O)", "isotope": "63Cu", "quadrupole_coupling_size_MHz": 106, "highest_NQR_line_MHz": 53.2}, "H1": {"Vzz_1e21_V_per_m2": 3.51, "asymmetry": 0.09, "isotope": "2H", "quadrupole_coupling_size_MHz": 0.242, "highest_NQR_line_MHz": 0.187}, "H2": {"Vzz_1e21_V_per_m2": 3.03, "asymmetry": 0.1, "isotope": "2H", "quadrupole_coupling_size_MHz": 0.21, "highest_NQR_line_MHz": 0.163}, "S": {"Vzz_1e21_V_per_m2": -1.94, "asymmetry": 0.77, "isotope": "33S", "quadrupole_coupling_size_MHz": 3.26, "highest_NQR_line_MHz": 1.78}, "O1": {"Vzz_1e21_V_per_m2": -10.4, "asymmetry": 0.85, "isotope": "17O", "quadrupole_coupling_size_MHz": 6.42, "highest_NQR_line_MHz": 1.74}, "O2": {"Vzz_1e21_V_per_m2": 14.2, "asymmetry": 0.31, "isotope": "17O", "quadrupole_coupling_size_MHz": 8.79, "highest_NQR_line_MHz": 2.59}, "O3": {"Vzz_1e21_V_per_m2": 13.3, "asymmetry": 0.07, "isotope": "17O", "quadrupole_coupling_size_MHz": 8.21, "highest_NQR_line_MHz": 2.46}, "O4": {"Vzz_1e21_V_per_m2": 14.1, "asymmetry": 0.38, "isotope": "17O", "quadrupole_coupling_size_MHz": 8.72, "highest_NQR_line_MHz": 2.54}, "O5": {"Vzz_1e21_V_per_m2": 14.0, "asymmetry": 0.34, "isotope": "17O", "quadrupole_coupling_size_MHz": 8.68, "highest_NQR_line_MHz": 2.55}}}, "structure": {"cell": {"a": 4.996, "b": 5.151, "c": 7.522, "alpha": 109.89, "beta": 107.7, "gamma": 90.97}, "sites": [["Cu", "1a", 0, 0, 0], ["Cu", "1f", 0.5, 0, 0.5], ["H", "2i", -0.0148, 0.7948, 0.3199], ["H", "2i", 0.1801, 0.6308, 0.207], ["S", "2i", 0.3884, 0.6753, 0.7586], ["O", "2i", 0.1414, 0.822, 0.2719], ["O", "2i", 0.2587, 0.7338, 0.9182], ["O", "2i", 0.2787, 0.3962, 0.6084], ["O", "2i", 0.2975, 0.3162, 0.15], ["O", "2i", 0.3339, 0.8961, 0.6726]], "relaxed_in": "r²SCAN+U+rVV10 (U = 3 eV on Cu)", "starting_structure": "a calculated one from the Alexandria database"}, "ground_state": {"method": "r²SCAN+U+rVV10", "program": "dft", "energy_above_hull_meV_per_atom": 0, "magnetic_order": "antiferromagnetic"}, "notes_on_the_results": {"notes": ["By Löwdin's projections, Cu1's d orbitals hold 9.21 electrons, and dxy + dx²−y² − (dxz + dyz)/2 − dz² is −0.72, with z along the axis of Vzz; Cu2's d orbitals hold 9.22 electrons, and dxy + dx²−y² − (dxz + dyz)/2 − dz² is −0.72, with z along the axis of Vzz. These counts move charge from anions to cations, so they compare only between sites with like neighbours, and to about 0.03 electron. A positive imbalance makes Vzz more positive, but uneven p orbitals, which aren't counted, often outweigh it.", "Where the asymmetry is near 1, Vzz's sign and axis say little.", "The remaining notes are on the crystal's structure and ground state.", "The electrons with a U may settle in several states, and this is the lowest that a search found in this cell."]}, "run_times": {"this_property": ["r²SCAN+U+rVV10 single point with electric field gradients (36 atoms, 120 k-points, spin-polarised): 85 s on 16 vCPUs (Intel Xeon).", "r²SCAN+U+rVV10 single point (36 atoms, 120 k-points, spin-polarised): 57 s on 16 vCPUs (AMD EPYC).", "Together these used 38 vCPU-minutes."]}}